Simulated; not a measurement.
{"formula": "Ti2SbS6", "space_group": "C2/m", "property": "plasma frequency and Fermi velocity", "method": {"name": "r²SCAN+rVV10", "program": "The DFT code and BoltzTraP2 26.3.1", "known_error": "In our tests on 28 metals, its plasma frequencies missed the measured ones by 13% in the median and were mostly too high, most of all in the magnets Fe and FeSn, at 1.7 and 2.6 times the measured."}, "notes": ["BoltzTraP2 interpolated the bands from 826 irreducible k-points. The sums over the Fermi surface are at 300 K, without spin–orbit coupling. The plasma frequency is Drude's, unscreened. All electrons are taken to have one mean free path λ, which isn't calculated. Correlations that make electrons heavier are left out."], "values": {"plasma_frequency_eV": 2.0, "rms_fermi_velocity_1e5_m_per_s": 3.84, "resistivity_times_mean_free_path_1e-16_ohm_m2": 48.8, "lowest_plasma_frequency_eV": 0.45, "highest_plasma_frequency_eV": 2.85, "resistivity_times_mean_free_path_along_best_axis_1e-16_ohm_m2": 26.3, "resistivity_times_mean_free_path_along_worst_axis_1e-16_ohm_m2": 741}, "structure": {"cell": {"a": 15.763, "b": 3.486, "c": 7.182, "beta": 104.7}, "sites": [["Ti", "4i", 0.3262, 0, 0.6534], ["Sb", "2a", 0, 0, 0], ["S", "4i", 0.1677, 0, 0.1034], ["S", "4i", 0.1707, 0, 0.5824], ["S", "4i", 0.49, 0, 0.7353]], "relaxed_in": "r²SCAN+rVV10", "starting_structure": "a calculated one from the Alexandria database"}, "ground_state": {"method": "r²SCAN+rVV10", "program": "dft", "energy_above_hull_meV_per_atom": 46, "magnetic_order": "none"}, "notes_on_the_results": {"notes": ["The plasma frequency is 2.85 eV at 23° from [101], 1.92 along b and 0.45 at 18° from [10−1], with a root mean square of 2.00. On their own k-mesh, these sums have 0.22 states per eV and atom at the Fermi level.", "The resistivity times λ is 26.3 × 10⁻¹⁶ Ω m² at 24° from [101], 45.3 along b and 741 at 18° from [10−1], with a harmonic mean of 48.8."]}, "run_times": {"this_property": ["r²SCAN+rVV10 single point with band energies, 5 runs (9 atoms, 270 k-points): from 10 s (bands at 320 k-points) to 16 s (bands at 826 k-points) on 16 vCPUs (AMD EPYC), summing to 60 s.", "BoltzTraP2, band interpolation and Boltzmann transport, 3 runs (9 atoms, 2 bands): from 2 s (352 irreducible k-points) to 5 s (826 irreducible k-points) on 4 vCPUs (AMD EPYC), summing to 10 s.", "Together these used 17 vCPU-minutes."]}}